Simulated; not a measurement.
{"formula": "Rb2GeTe3O12", "space_group": "R-3m", "property": "relaxed structure and formation energy", "method": {"name": "r²SCAN", "program": "our DFT code", "known_error": "On oxides and halides in our tests, it missed measured formation enthalpies by 0.07 eV per atom and volumes by 1% on average. Its competing phases and elements may have used any of our builds. Put on one zero, their energies agreed within 0.13 meV per atom in nine of ten, but about one magnetic run in fifty ended in another state."}, "notes": ["A learned potential took the relaxation's first steps, and DFT finished it. No distortion of lower symmetry was looked for, except any that an order of spins or orbitals brings, so the crystal may be unstable against one.", "The values with spin–orbit coupling rest on a further run, with no atom moved. All the others leave it out. In our tests on six compounds, our DFT code and VASP differed by 0.01 eV per atom on average in the coupling's effect on the formation energy.", "The hull is built from a list of measured and predicted phases of these elements, in the same method. Most of those were relaxed by a learned potential and then loosely by DFT, which in a few left the potential's cell as it was.", "A label such as O1 counts that element's sites, in the structure's order.", "Our list of phases has no other structure of this formula, so none was compared.", "The gap in r²SCAN is typically 20 to 30% too narrow, by our tests."], "values": {"formation_energy_eV_per_atom": -1.428, "energy_above_hull_meV_per_atom": 0, "cohesive_energy_eV_per_atom": 4.0, "band_gap_eV": 1.54, "gap_is_direct": false, "least_direct_gap_eV": 1.78, "density_g_per_cm3": 5.43, "volume_Å3_per_atom": 13.9, "magnetic_order": "none", "formation_energy_with_spin_orbit_eV_per_atom": -1.416, "band_gap_with_spin_orbit_eV": 1.55, "least_direct_gap_with_spin_orbit_eV": 1.79, "dimensions_of_bonding": 3, "is_polar": false, "nearest_neighbours_Å": {"Te–O": 1.87, "Ge–O": 1.88, "Rb–O": 3.01}, "neighbours": {"Rb": "9 O (3 at 3.01, 3 at 3.05 and 3 at 3.37 Å) [9 more O at 3.63 to 3.68 Å]", "Ge": "6 O at 1.88 Å [GeO₆ octahedron, angles 86 to 94°]", "Te": "6 O (2 at 1.87 and 4 at 1.94 Å) [TeO₆ octahedron, angles 86 to 94°]", "O1": "1 Te at 1.87 Å, 1 Ge at 1.88 Å (Te–O–Ge 137°) and 1 Rb at 3.01 Å", "O2": "2 Te at 1.94 Å (134° apart) and 2 Rb at 3.05 and 3.37 Å"}, "lowest_mixture_of_other_formulas": [{"formula": "RbTe2O6", "space_group": "C2/m", "share_of_atoms": 0.75, "formation_energy_eV_per_atom": -1.272, "structure_is_by_analogy": true}, {"formula": "Rb2Ge4O9", "space_group": "P-3c1", "share_of_atoms": 0.208, "formation_energy_eV_per_atom": -1.915, "structure_is_from": "the Materials Project"}, {"formula": "O2", "space_group": "C2/m", "share_of_atoms": 0.042, "formation_energy_eV_per_atom": -0.028, "structure_is_from": "the Materials Project"}], "energy_above_that_mixture_meV_per_atom": -74}, "structure": {"cell": {"a": 7.159, "c": 16.911}, "sites": [["Rb", "6c", 0, 0, 0.369], ["Ge", "3a", 0, 0, 0], ["Te", "9d", 0.5, 0, 0.5], ["O", "18h", 0.1283, 0.8717, 0.9405], ["O", "18h", 0.1313, 0.8687, 0.1947]], "relaxed_in": "r²SCAN", "before_relaxation": {"source": "a guess, made by putting other elements into another crystal's structure, and relaxing or resizing it with learned potentials", "space_group": "R-3m", "cell": {"a": 7.192, "c": 16.97}, "sites": [["Rb", "6c", 0, 0, 0.3693], ["Ge", "3a", 0, 0, 0], ["Te", "9d", 0.5, 0, 0.5], ["O", "18h", 0.1277, 0.8723, 0.9407], ["O", "18h", 0.1313, 0.8687, 0.1952]]}}, "notes_on_the_results": {"notes": ["Through its 6 O, Ge shares corners with 6 Te. Through its 6 O, Te shares corners with 2 Ge and 4 Te (Te–O–Te 134°). That count leaves out Rb.", "The formation energy is relative to bcc Rb, diamond Ge, trigonal Te and O₂ molecules.", "The relaxed crystal is itself among the listed phases, one built by analogy with a form of Cs₂GeTe₃O₁₂.", "No moments survive from a start with parallel spins.", "The band gap is indirect, from a point near k = (0.29, 0, 1.4) to Γ. The least direct gap lies at Γ. Here k is in the reciprocal axes of the conventional cell."]}, "run_times": {"relaxation_and_ground_state": ["The learned potential PET-MAD, first guess at the structure, which DFT may not use (18 atoms): 11 s on 4 vCPUs (AMD EPYC).", "Our DFT code, r²SCAN single point, 3 runs (18 atoms): from 7 s (3×3×3 k-mesh) to 16 s (50 k-points, spin-polarised) on 4 vCPUs, summing to 34 s.", "Our DFT code, r²SCAN relaxation (18 atoms, 50 k-points, 5 steps): 14 s on 4 vCPUs (Intel Xeon).", "Our DFT code, r²SCAN single point with band energies, 2 runs (18 atoms, 50 k-points): 15 s (bands at 14 k-points) and 22 s (bands at 33 k-points) on 4 vCPUs (Intel Xeon).", "Our DFT code, r²SCAN+SOC single point with band energies (18 atoms, 3×3×3 k-mesh, bands at 11 k-points): 12 s on 16 vCPUs (Intel Xeon).", "Together these used 9.6 vCPU-minutes."]}}